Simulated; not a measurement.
{"formula": "LaInO3", "space_group": "Pnma", "property": "electronic permittivity and Born charges", "method": {"name": "HSE06 perturbation theory, with the ions held, on the structure from r²SCAN", "program": "dft", "known_error": "In our tests of HSE06 on 19 crystals without moments, the electronic permittivity was typically 2% from the measured one, and at worst 35% too low."}, "notes": ["The indices and the reflectance, at normal incidence, hold well below the gap and above the vibrations, and the polarisability is by Clausius and Mossotti's relation. A single permittivity is a mean over directions, and the single index and the reflectance follow from the mean electronic permittivity. The principal indices are listed lowest first, and the birefringence is their spread.", "Tensors have x along a and y in the plane of a and b, and a Born tensor is that of the atom at its site's listed position, with a row for each direction of the field. An element's sites are numbered in the structure's order.", "The structure's stability wasn't tested in HSE06.", "The remaining notes are on the crystal's structure and ground state.", "The gap in r²SCAN is typically 20 to 30% too narrow, by our tests."], "caution": "The crystal's structure or ground state is in some doubt; see the notes after the results.", "values": {"electronic_permittivity": 4.22, "refractive_index": 2.05, "principal_refractive_indices": [2.035, 2.062, 2.068], "birefringence": 0.032, "reflectance_below_the_gap": 0.119, "electronic_polarisability_Å3_per_formula_unit": 8.7, "electronic_permittivity_tensor": [[4.25, 0, 0], [0, 4.14, 0], [0, 0, 4.27]], "born_charges_e": [{"site": "La", "mean": 4.1, "tensor": [[4.21, 0, 0.15], [0, 3.81, 0], [0.31, 0, 4.28]]}, {"site": "In", "mean": 3.4, "tensor": [[3.42, -0.13, 0.09], [-0.07, 3.41, 0.06], [0.11, 0.11, 3.38]]}, {"site": "O1", "mean": -2.53, "tensor": [[-2.27, 0, -0.44], [0, -2.56, 0], [-0.44, 0, -2.74]]}, {"site": "O2", "mean": -2.49, "tensor": [[-2.67, 0.19, 0.08], [0.26, -2.32, 0], [0.05, 0, -2.46]]}]}, "structure": {"cell": {"a": 5.949, "b": 8.252, "c": 5.734}, "sites": [["La", "4c", 0.0533, 0.25, 0.4845], ["In", "4a", 0, 0, 0], ["O", "4c", 0.4552, 0.25, 0.6129], ["O", "8d", 0.1984, 0.5598, 0.6961]], "relaxed_in": "r²SCAN", "starting_structure": "a measured one from the Crystallography Open Database"}, "ground_state": {"method": "r²SCAN", "program": "dft", "energy_above_hull_meV_per_atom": 0, "magnetic_order": "none"}, "notes_on_the_results": {"notes": ["The field's k-mesh was a little too coarse. So the response is corrected by two thirds of the change that r²SCAN shows from that mesh to a converged one, since HSE06's electronic permittivity changed by about that share in our tests. Uncorrected, its mean is 4.15.", "The remaining notes are on the crystal's structure and ground state.", "Only estimates put some other structures of this formula higher, so one may still be lower. They rest partly on a stored DFT result in the DFT code's r²SCAN, and partly on structures that a learned potential relaxed, and DFT didn't."]}, "run_times": {"this_property": ["HSE06 single point (20 atoms, 8 k-points): 26 s on 16 vCPUs (AMD EPYC).", "HSE06 DFPT permittivity and Born charges with their ground state (20 atoms, 8 k-points): 4.7 min on 16 vCPUs (AMD EPYC).", "r²SCAN DFPT permittivity and Born charges with their ground state (20 atoms, 8 k-points): 1.7 min on 4 vCPUs (AMD EPYC).", "r²SCAN DFPT permittivity and Born charges with their ground state (20 atoms, 36 k-points, 144-point k-mesh for the field's response in a reduced basis): 1.7 min on 16 vCPUs (AMD EPYC).", "Together these used 1.9 vCPU-hours."]}}